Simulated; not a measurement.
{"fragment": "CO2", "formula": "CO2", "covered_by": "O*, 10 in the cell, or 9.7 a nm²", "face": "Ir(111)", "about": "Part of a network of reactions for the thermal atomic layer deposition of Ir on itself. The slab was cut from the crystal at rev-vdW-DF2's lattice (a = 3.859 Å), and is 11.1 Å thick, with its lowest 67% of atoms held. In rev-vdW-DF2's tests of this slab with Cl, CO and an adatom, a finer k-mesh than the energies' moved an energy of adsorption by up to 0.02 eV (1.0%), a wider cell (where the site was the same) by 0.05 eV (2.3%), and more held layers by 0.06 eV (2.9%), where the percentages are of those energies' mean size.", "method": "Plane-wave PAW DFT in our DFT code. rev-vdW-DF2 made the structures and vibrations, from starts that learned potentials proposed, and r²SCAN+rVV10, optB88-vdW and RPBE are single points on those structures. optB88-vdW is close kin to rev-vdW-DF2, so their agreement shows little. RPBE has no dispersion, so it binds large fragments too weakly, to the slab and to each other. A star marks what is adsorbed. Energies are electronic, with no zero-point energy unless they say so. PET-MAD ran with D3 dispersion. The slab is Ir96, with its lowest 64 atoms held, in a cell of 1.03 nm² by 27.5 Å, with a dipole correction. Its k-mesh is 2×2 shifted for structures and 3×3 shifted for energies, which are extrapolated from a Gaussian smearing of 0.2 eV. Each energy had a search for lower electronic states. rev-vdW-DF2's also tested for a magnet, and the other methods have spin only where it found one. In a bond or a structure the slab's atoms are marked (s) and the layer's (l), and z is from the slab's highest atom under the layer alone. Atoms count as bonded within 1.22 times the sum of their covalent radii plus 0.1 Å, and hollows of different stacking aren't told apart. Wavenumbers are with the slab held still, so by the reduced mass the stretch of a bond to one of its atoms is too low, by up to about half where that atom is much the lighter. The layer is held still too, so the stretch of a heavy atom's bond to one of its light atoms can be several times too low. The layer's copies are spectators, and whatever the equation names is added to them. Every structure has that same count, which stay whole on the slab but are arranged anew, and its energy is taken against the layer alone, as its own search arranged it, which needn't be the lowest way. What is added can squeeze the spectators into the rest of a small cell, which can cost more than on a wide face at this coverage. Only a metal atom that is added, bare or in a complex, may bond to spectators, and not if one of its ligands is their like. Any other bond to one counts as another species, and so as another step. Whether such a layer would form, or last at a process's temperature, isn't tested here.", "the_layer_alone_in_rev-vdW-DF2": {"copies_by_their_bonds": {"O to 3 Ir": 10}}, "known_errors": ["Against 9 binding energies of H, O and small molecules on Ru, Rh and Ir, derived from measurements, the mean absolute error was 0.33 eV (29% of the mean size) in rev-vdW-DF2, 0.49 (43%) in r²SCAN+rVV10, 0.33 (29%) in optB88-vdW and 0.29 (25%) in RPBE. In rev-vdW-DF2, all of them were too strong. RPBE's error is mostly that of NH₃ and two alkanes, which it binds too weakly or not at all. In rev-vdW-DF2, 7 differences between them of over 0.2 eV (0.61 on average) were 25% off, and 100% had the right sign. So rev-vdW-DF2 missed our pass mark (0.2 eV and 25%, with differences under 50% off and 85% right in sign). Trends between faces are barely tested. No measured case had a halogen, a precursor or a large ligand, or was on Mo or a compound.", "That check is of clean faces. Among spectators only two values were checked, water's binding among O on Ru and CO's barrier to burning among O on Rh (with 0.44 of a layer, against the measured 0.5), and the mean absolute error was 0.18 eV (20% of the mean size) in rev-vdW-DF2, 0.33 (37%) in r²SCAN+rVV10, 0.18 (21%) in optB88-vdW and 0.27 (30%) in RPBE. These are too few for a pass.", "A lower arrangement may exist. A fragment that is no step's reactant has seldom had such a start.", "Of 161 random states and tops on covered faces, a search twice as long from another seed found one lower by over 0.1 eV for 29 (18%), by 1.12 eV at most, and only a higher one for 25. It found one for 1 of the 2 that had none.", "In 14 random cases with no spin in the narrower cells, VASP's r²SCAN+rVV10 gave the saddles' heights over their two ends within 0.008 eV of this program's on average (1.0% of their mean size), and 0.04 eV at worst."], "search": "The learned potential PET-MAD relaxed 56 starts, and then 48 changes to the lowest. Another learned potential relaxed the lowest again. DFT relaxed 5 of the proposed structures.", "reaction": "CO2(g) → CO2*", "its_energy_eV": {"covered": {"rev-vdW-DF2": -0.21, "r²SCAN+rVV10": -0.3, "optB88-vdW": -0.29, "RPBE": 0.11, "range": "0.41 eV, 180% of their mean size (0.09 eV without RPBE)", "signs": "differ, but only by RPBE's"}, "clean": {"rev-vdW-DF2": -0.17, "r²SCAN+rVV10": -0.26, "optB88-vdW": -0.22, "RPBE": 0.1}}, "rise_from_the_clean_face_eV": {"rev-vdW-DF2": -0.04, "r²SCAN+rVV10": -0.04, "optB88-vdW": -0.07, "RPBE": 0.01, "range": "0.08 eV, of values near zero (0.03 eV without RPBE)", "signs": "too near zero to tell"}, "in_rev-vdW-DF2": {"bonded": "it lies clear of the slab", "bonded_on_the_clean_face": "no bond to the slab", "bonds_to_the_slab_Å": "none, and the nearest contact is 3.62 Å", "own_bonds_Å": {"O1–C2": 1.17, "C2–O3": 1.17}, "bader_charge_e": -0.01, "bader_charges_e": {"O1": -1.09, "C2": 2.17, "O3": -1.09}, "work_function_eV": {"the_layer_alone": 6.36, "with_it": 6.31}, "wavenumbers_cm-1": "16 32 44 53 60 629 632 1316 2334", "to_the_nearest_spectators_Å": ["C2–O(l) 3.16", "C2–O(l) 3.17", "O3–O(l) 3.51"], "structure_Å": "O1 0.00 0.00 3.41; C2 -0.58 1.02 3.43; O3 -1.16 2.03 3.43; O(l) 1.36 2.15 1.21; O(l) -2.59 -0.11 1.24; O(l) 0.02 4.49 1.23"}, "run_times": ["a search for a fragment's layers with the learned potential PET-MAD (114 atoms): 1,346 s on 16 vCPUs (AMD EPYC).", "anneals by molecular dynamics, and relaxations with a learned potential, and not DFT (106 atoms): 139 s on one shared H100.", "relaxations with a learned potential, and not DFT, 2 runs (106 to 109 atoms): 1 to 2 s each on one shared H100.", "rev-vdW-DF2 relaxation of a slab in our DFT code, 9 runs (106 to 109 atoms): 68 to 462 s each on 16 vCPUs (AMD EPYC, Intel Xeon).", "rev-vdW-DF2 single point on a slab in our DFT code, with a search for lower electronic states, 3 runs (106 to 109 atoms): 48 to 610 s each on 16 vCPUs (AMD EPYC).", "a search for a fragment's poses with the learned potential PET-MAD (99 atoms): 203 s on 16 vCPUs (AMD EPYC).", "a search for a fragment's poses among spectators with the learned potential PET-MAD (109 atoms): 375 s on 16 vCPUs (AMD EPYC).", "r²SCAN+rVV10 single point on a slab in our DFT code, with a search for lower electronic states, 2 runs (106 to 109 atoms): 225 to 251 s each on 16 vCPUs (AMD EPYC).", "optB88-vdW single point on a slab in our DFT code, with a search for lower electronic states, 2 runs (106 to 109 atoms): 71 to 112 s each on 16 vCPUs (AMD EPYC).", "RPBE single point on a slab in our DFT code, with a search for lower electronic states, 2 runs (106 to 109 atoms): 48 to 57 s each on 16 vCPUs (AMD EPYC).", "rev-vdW-DF2 force constants of an adsorbate by finite differences in our DFT code (109 atoms): 460 s on 16 vCPUs (AMD EPYC)."]}